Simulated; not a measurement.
{"formula": "Fr2MnFe(CN)6", "space_group": "Fm-3m", "property": "electric field gradients and quadrupole couplings", "method": {"name": "r²SCAN", "program": "dft", "known_error": "In our tests on 74 crystals, none a known magnet or with a U, 83 quadrupole couplings lay typically 10% from the measured ones, but small ones can be far off, and in four salts with nearly degenerate d orbitals Fe's Mössbauer splittings were mostly 1.6 to 3 times too large."}, "notes": ["The gradients are for atoms at rest. Vzz is the tensor's principal value of largest size. A coupling is the size of eQVzz/h, for the isotope's tabulated quadrupole moment Q (Stone, IAEA, INDC(NDS)-0833, 2021).", "The gradients are those of the magnetic state, whose order, uneven filling of the orbitals or slight distortion can give a site a gradient or an asymmetry that the structure's symmetry forbids. Where it makes a site's atoms differ, the largest is given. An NQR line leaves out the hyperfine field of that order, which would split it.", "The values leave out spin–orbit coupling.", "The remaining notes are on the crystal's structure and ground state.", "Nearly all the compounds of Fr from which the hull is built are copies of like elements' compounds, so a missing competing phase is likelier than usual.", "r²SCAN can choose the wrong magnetic order, or give one to a crystal that really has none."], "caution": "The crystal's structure or ground state is in some doubt; see the notes after the results.", "values": {"sites": {"Fr": {"Vzz_1e21_V_per_m2": 0.0}, "Mn": {"Vzz_1e21_V_per_m2": 0.0}, "Fe": {"Vzz_1e21_V_per_m2": 0.0}, "C": {"Vzz_1e21_V_per_m2": -6.2, "asymmetry": 0.0}, "N": {"Vzz_1e21_V_per_m2": -5.72, "asymmetry": 0.0, "Vzz_axis": "along ⟨100⟩ (towards a neighbouring C)", "isotope": "14N", "quadrupole_coupling_size_MHz": 2.83, "highest_NQR_line_MHz": 2.12}}}, "structure": {"cell": {"a": 10.509}, "sites": [["Fr", "8c", 0.25, 0.25, 0.25], ["Mn", "4a", 0, 0, 0], ["Fe", "4b", 0.5, 0.5, 0.5], ["C", "24e", 0.3212, 0, 0], ["N", "24e", 0.2099, 0, 0]], "relaxed_in": "r²SCAN", "starting_structure": "a guess, made by putting other elements into another crystal's structure, with its cell estimated from like compounds, by learned potentials and a fit to DFT's volumes"}, "ground_state": {"method": "r²SCAN", "program": "dft", "energy_above_hull_meV_per_atom": 0, "magnetic_order": "ferromagnetic"}, "notes_on_the_results": {"notes": ["Among the atoms of N, Vzz lies along 3 different directions.", "By Löwdin's projections, N's p orbital along the axis of Vzz holds 1.48 electrons, and the two across it 1.25 each on average. These counts move charge from anions to cations, so they compare only between sites with like neighbours, and to about 0.03 electron. In our tests such counts followed large changes of a gradient, but not always those of about 10%.", "The remaining notes are on the crystal's structure and ground state.", "The spins lie 7.4 Å or more apart and hardly couple, so they would be paramagnetic at all but the lowest temperatures.", "Without a U, the gap in r²SCAN of a compound with moments on an open d shell can be several times too narrow."]}, "run_times": {"this_property": ["r²SCAN single point with electric field gradients (16 atoms, 128 k-points, spin-polarised): 30 s on 4 vCPUs (Intel Xeon).", "r²SCAN single point (16 atoms, 128 k-points, spin-polarised): 64 s on 4 vCPUs (Intel Xeon).", "Together these used 6.3 vCPU-minutes."]}}